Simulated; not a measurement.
{"formula": "PbBr2", "space_group": "Pnma", "property": "relaxed structure and ground state", "method": {"name": "r²SCAN", "program": "dft", "spin_orbit_shift_from": {"band gap": "r²SCAN+SOC", "formation energy": "r²SCAN+SOC"}, "in_general": "The crystal is relaxed with density functional theory in a plane-wave PAW code, using r²SCAN, a meta-GGA functional, with spin. DFT starts from a learned potential's guess (PET-MAD or PET-OMat) where that lies near the starting structure, and from the starting structure too where the guess goes far. A few collinear magnetic orders are tried wherever a moment survives, and the relaxation keeps the starting symmetry unless such an order lowers it. All this is at 0 K, for perfectly ordered crystals, without zero-point energy, spin–orbit coupling, a Hubbard U or long-range dispersion forces."}, "structure": {"cell": {"a": 8.151, "b": 4.738, "c": 9.808}, "sites": [["Pb", "4c", 0.2326, 0.25, 0.0799], ["Br", "4c", 0.0126, 0.25, 0.8427], ["Br", "4c", 0.1416, 0.25, 0.417]], "relaxed_in": "r²SCAN", "starting_structure": "a measured one from the Crystallography Open Database", "before_relaxation": {"space_group": "Pnma", "cell": {"a": 8.068, "b": 4.767, "c": 9.466}, "sites": [["Pb", "4c", 0.235, 0.25, 0.087], ["Br", "4c", 0.02, 0.25, 0.83], ["Br", "4c", 0.14, 0.25, 0.43]]}}, "values": {"volume_Å3_per_atom": 31.56, "density_g_per_cm3": 6.44, "formation_energy_eV_per_atom": -1.062, "cohesive_energy_eV_per_atom": 2.89, "band_gap_eV": 3.54, "least_direct_gap_eV": 3.66, "formation_energy_with_spin_orbit_eV_per_atom": -0.964, "band_gap_with_spin_orbit_eV": 2.87, "magnetic_order": "none"}, "measured": ["Measured at an unlisted temperature: a = 8.068 Å, b = 4.767 Å and c = 9.466 Å (Wyckoff, Crystal Structures, volume 1, 1963; COD 9009196). The relaxed volume is 4.0% larger. In the measured cell, the relaxed fractional coordinates put every atom within 0.14 Å of its measured place."], "notes_on_the_results": {"notes": ["Relaxed PbBr₂: space group Pnma, 12 atoms in the primitive cell, 31.56 Å³ per atom, 6.44 g/cm³", "Neighbours: Pb has 7 Br at 2.94 to 3.39 Å. Br1 has 3 Pb (1 at 2.94 and 2 at 3.19 Å). Br2 has 4 Pb (2 at 3.04, 1 at 3.33 and 1 at 3.39 Å).", "Formation energy: −1.062 eV per atom, from fcc Pb (space group Fm-3m) and solid Br₂ (space group Cmce).", "Magnetism: no moments survive from a start with parallel spins.", "Band gap (r²SCAN): 3.54 eV, indirect, from a point near k = (0, 0.33, 0) to a point near k = (0.42, 0, 0.4). The least direct gap is 3.66 eV, at a point near k = (0.4, 0, 0.39). Here k is in the reciprocal axes of the conventional cell.", "Band gap in r²SCAN, with spin–orbit coupling: 2.87 eV, against 3.54 eV without it. With it the least direct gap is 3.02 eV.", "In r²SCAN the coupling raises the formation energy by 0.098 eV per atom, to −0.964."]}, "run_times": {"this_calculation": ["r²SCAN single point, 2 runs (12 atoms): 5 s (16 k-points) and 8 s (45 k-points, spin-polarised) on 4 vCPUs (AMD EPYC).", "r²SCAN relaxation (12 atoms, 45 k-points, 7 steps): 12 s on 4 vCPUs (AMD EPYC).", "r²SCAN relaxation (12 atoms, 108 k-points, 2 steps): 4 s on 16 vCPUs (AMD EPYC).", "r²SCAN single point with band energies, 2 runs (12 atoms, 45 k-points): 5 s (bands at 43 k-points) and 18 s (bands at 56 k-points) on 16 vCPUs (AMD EPYC).", "r²SCAN single point with band energies, 2 runs (12 atoms, 45 k-points): 6 s (bands at 25 k-points) and 7 s (bands at 32 k-points) on 4 vCPUs (AMD EPYC).", "r²SCAN+SOC single point with band energies, 2 runs (12 atoms, 16 k-points): 8 s (with a search for the band edges over many further k-points) and 13 s (bands at 15 k-points) on 16 vCPUs (AMD EPYC).", "Together these used 15 vCPU-minutes."]}}